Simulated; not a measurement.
{"formula": "C22H34Co2N2O20", "space_group": "P-1", "property": "surface energy and band edges", "of": {"face": "(1 0 0)", "termination": "O (out of CO), with half a plane of H at 0.27 Å, CO at 0.71 Å, O at 1.10 Å, half a plane of H at 1.18 Å, H at 1.37 Å, C (out of CO) at 1.59 Å and C at 1.80 Å beneath it as cut"}, "method": {"name": "r²SCAN+rVV10 on a slab, with HSE06 for the band edges that are marked so", "program": "dft", "known_error": "Magnets with a gap are untested, and on ten faces of other crystals ionisation energies were on average 0.8 eV too low in r²SCAN and 0.4 eV off in HSE06, and up to 1.7 and 1.1 too low."}, "notes": ["The slab was started in the crystal's magnetic order, and no other was tried at the face.", "Layers, chains or molecules can stay where the learned potential left them, with forces under the limit, so the outer atoms' moves are unsure.", "The moments are sizes, for each element's outermost atoms, however deep those lie. Each is within a sphere whose radius is about 0.4 of its atom's shortest bond, so a change in that bond at the face changes the value by that alone.", "The cut isn't flat, but goes round some atoms.", "The cut breaks only hydrogen bonds, 7.9 H···O (1.63 to 1.89 Å) per nm², for the two new faces together.", "The slab's atoms weren't shaken in DFT, so any distortion that orders the orbitals at the face may have been missed. In our tests with a U on six faces whose ions have a choice of orbitals, shaking lowered two surface energies, by 12 and 23%.", "The slab is bare and stoichiometric. A learned potential (PET-OMat) chose its cut and starting positions, from which r²SCAN+rVV10 relaxed it, with its middle held. A reconstruction may have been missed.", "The remaining notes are on the crystal's structure and ground state.", "Without a U, the gap in r²SCAN+rVV10 of a compound with moments on an open d shell can be several times too narrow.", "r²SCAN+rVV10 can choose the wrong magnetic order, or give one to a crystal that really has none."], "caution": "Some of these results are doubtful; see the notes after them.", "structure": {"cell": {"a": 6.998, "b": 10.378, "c": 10.466, "alpha": 111.11, "beta": 102.1, "gamma": 89.98}, "sites": [["N", "2i", 0.0184, 0.1439, 0.5186], ["H", "2i", 0.0413, 0.7739, 0.506], ["H", "2i", 0.0893, 0.9916, 0.6898], ["H", "2i", 0.0864, 0.3338, 0.8249], ["H", "2i", 0.1343, 0.8269, 0.3207], ["H", "2i", 0.1559, 0.1791, 0.5886], ["H", "2i", 0.1573, 0.0761, 0.349], ["H", "2i", 0.1616, 0.2959, 0.3073], ["H", "2i", 0.2636, 0.9329, 0.493], ["H", "2i", 0.2649, 0.8332, 0.9059], ["H", "2i", 0.2675, 0.681, 0.6481], ["H", "2i", 0.2917, 0.334, 0.4647], ["H", "2i", 0.3188, 0.977, 0.899], ["H", "2i", 0.3245, 0.6509, 0.4972], ["H", "2i", 0.3291, 0.4446, 0.2653], ["H", "2i", 0.4107, 0.7252, 0.0619], ["H", "2i", 0.4278, 0.9748, 0.1335], ["H", "2i", 0.4378, 0.0901, 0.7691], ["Co", "1a", 0, 0, 0], ["Co", "1g", 0, 0.5, 0.5], ["C", "2i", 0.0493, 0.0341, 0.388], ["C", "2i", 0.1215, 0.9086, 0.4184], ["C", "2i", 0.1197, 0.2358, 0.0307], ["C", "2i", 0.1671, 0.4073, 0.9241], ["C", "2i", 0.1978, 0.3737, 0.0435], ["C", "2i", 0.2081, 0.5656, 0.7992], ["C", "2i", 0.2402, 0.5345, 0.9305], ["C", "2i", 0.3017, 0.4694, 0.1715], ["C", "2i", 0.347, 0.6285, 0.058], ["C", "2i", 0.3774, 0.5969, 0.1791], ["C", "2i", 0.4938, 0.3081, 0.6855], ["O", "2i", 0.0245, 0.1521, 0.913], ["O", "2i", 0.1078, 0.4756, 0.6884], ["O", "2i", 0.148, 0.1988, 0.1363], ["O", "2i", 0.163, 0.3419, 0.4078], ["O", "2i", 0.2155, 0.66, 0.5458], ["O", "2i", 0.2598, 0.9348, 0.9551], ["O", "2i", 0.2844, 0.679, 0.8056], ["O", "2i", 0.3889, 0.2104, 0.688], ["O", "2i", 0.4495, 0.0089, 0.7965], ["O", "2i", 0.4924, 0.3337, 0.5761]], "relaxed_in": "r²SCAN+rVV10", "starting_structure": "a measured one from the Crystallography Open Database", "slab": {"atoms": 240, "thickness_A": 20.5, "surface_cell": {"a": 10.47, "b": 10.38, "gamma": 68.9}}}, "values": {"surface_energy_J_per_m2": 0.34, "ionisation_energy_eV": 5.44, "electron_affinity_eV": 3.75, "ionisation_energy_hse06_eV": 6.99, "electron_affinity_hse06_eV": 3.2, "gap_at_face_eV": 1.69, "tensile_surface_stress_averaged_over_directions_N_per_m": 0.3, "outer_atoms_move_out_from_slab_middle_A": {"O": -0.79}, "moment_within_spheres_of_topmost_atoms_μB": {"Co": 2.58}, "their_moment_within_spheres_in_the_crystal_μB": {"Co": 2.59}}, "ground_state": {"method": "r²SCAN+rVV10", "program": "dft", "energy_above_hull_meV_per_atom": 109, "magnetic_order": "ferromagnetic", "kind_of_order_is_decided_in_this_method": false}, "notes_on_the_results": {"notes": ["Relaxing moves H atoms by up to 2.7 Å, so the values are of a face that has rearranged, and may no longer end as it was cut.", "Another cut of this face gives 0.34 J/m².", "The remaining notes are on the crystal's structure and ground state.", "The magnetic order is undecided, since the lowest states are too close to rank with confidence."]}, "run_times": {"this_property": ["The learned potential PET-OMat, first guess at the structure, which DFT may not use (80 atoms): 53 s on 4 vCPUs (AMD EPYC).", "The learned potential PET-OMat, screening and relaxations of candidate slabs, 8 runs: from 8 s (at most 96 atoms) to 21 min (at most 200 atoms, 8 faces) on 16 vCPUs, summing to 54 min.", "r²SCAN+rVV10 relaxation in a fixed cell, 8 runs (spin-polarised, cell with vacuum): from 3.0 min (160 atoms, 4 k-points, 13 steps) to 12 min (160 atoms, 18 k-points, 14 steps) on 16 vCPUs, summing to 47 min.", "r²SCAN+rVV10 relaxation in a fixed cell (240 atoms, 18 k-points, spin-polarised, cell with vacuum, 13 steps): 23 min on 32 vCPUs (Intel Xeon).", "r²SCAN+rVV10 single point, 25 runs (spin-polarised): from 18 s (80 atoms, 20 k-points) to 44 min (240 atoms, 30 k-points, cell with vacuum) on 16 vCPUs, summing to 3.2 h.", "r²SCAN+rVV10 single point (240 atoms, 30 k-points, spin-polarised, cell with vacuum): 25 min on 32 vCPUs (Intel Xeon).", "r²SCAN+rVV10 single point with band energies, 5 runs (spin-polarised): from 12 s (80 atoms, 12 k-points, bands at 1 k-point) to 39 min (240 atoms, 32 k-points, bands at 17 k-points, cell with vacuum) on 16 vCPUs, summing to 53 min.", "HSE06 single point with band energies (80 atoms, 12 k-points, bands at 2 k-points, spin-polarised): 1.7 min on 32 vCPUs (Intel Xeon).", "HSE06 single point, 3 runs (160 atoms, 4 k-points, spin-polarised, cell with vacuum): 7.7 to 21 min each on 16 vCPUs, summing to 38 min.", "HSE06 single point (160 atoms, 6 k-points, spin-polarised, cell with vacuum): 15 min on 32 vCPUs (Intel Xeon).", "Together these used 138 vCPU-hours.", "These runs were for 7 cuts of its faces together."]}}